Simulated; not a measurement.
{"formula": "Dy3TaO7", "space_group": "C222_1", "property": "piezoelectric response", "method": {"name": "r²SCAN, from the Berry phases and stresses of strained cells, the Born charges and the vibrations at Γ, at 0 K", "program": "our DFT code", "known_error": "In our tests of r²SCAN on three crystals like wurtzite, d₃₃ was 2 to 20% from the measured one, and a soft crystal's coefficients, or those whose electrons' and atoms' parts largely cancel, can be much further off; none of those tests used our PAW files with 4f in the core."}, "notes": ["The coefficients are the independent ones of one domain, in Voigt's notation, with x along a and y in the plane of a and b. e is for a held strain, and d for a free crystal. Both change sign in the inverted crystal.", "The values leave out spin–orbit coupling.", "The remaining notes are on the crystal's structure and ground state.", "Dy is calculated as trivalent, with its 4f electrons held in the core, so their moment and levels are left out. Its PAW file is pslibrary's, regenerated with an added f projector that was set by agreement with VASP.", "The gap in r²SCAN is usually too narrow, but the 4f levels that are left out, above all Pr's and Tb's, can really lie inside a wide gap, and make the real one narrower still.", "The ground state's values with spin–orbit coupling are our DFT code's without it, plus the changes that VASP finds in r²SCAN, since our DFT code can't add it with our PAW files that hold 4f electrons in the core."], "structure": {"cell": {"a": 7.511, "b": 10.474, "c": 7.414}, "sites": [["Dy", "4a", 0.0349, 0, 0], ["Dy", "8c", 0.2322, 0.2681, 0.7589], ["Ta", "4a", 0.5019, 0, 0], ["O", "4b", 0, 0.1292, 0.25], ["O", "4b", 0, 0.5685, 0.25], ["O", "4b", 0, 0.861, 0.25], ["O", "8c", 0.1791, 0.3714, 0.0441], ["O", "8c", 0.2054, 0.3773, 0.4759]], "relaxed_in": "r²SCAN", "starting_structure": "a calculated one from the Materials Project"}, "values": {"largest_longitudinal_e_C_per_m2": 0.14, "largest_longitudinal_d_pC_per_N": 0.8, "largest_shear_d_pC_per_N": 3.4, "size_of_hydrostatic_d_pC_per_N": 0.0, "largest_longitudinal_g_mV_m_per_N": 4.2, "largest_thickness_coupling_k2_percent": 0.0, "largest_shear_thickness_coupling_k2_percent": 0.2, "largest_clamped_film_e31f_C_per_m2": 0.27, "largest_harvesting_figure_GPa": 0.37, "e_C_per_m2": {"e14": -0.14, "e25": 0.04, "e36": -0.27}, "d_pC_per_N": {"d14": -1.3, "d25": 0.4, "d36": -3.4}, "elastic_constants_GPa": {"C11": 192, "C12": 83.1, "C13": 113, "C22": 305, "C23": 117, "C33": 328, "C44": 109, "C55": 99.4, "C66": 80.1}}, "ground_state": {"method": "r²SCAN", "program": "our DFT code", "energy_above_hull_meV_per_atom": 0, "magnetic_order_without_4f_moments": "none"}, "notes_on_the_results": {"notes": ["The longitudinal e is largest in size along (x, y, z) = (0.58, 0.58, 0.58), at −0.14 C/m². Of that, +0.06 comes from the electrons with the atoms held, and −0.20 from the atoms' shifts.", "A plate's most nearly longitudinal thickness vibration has a coupling k² of under 0.1%, however the plate is cut. A shear thickness vibration's k² is up to 0.2%, with the normal along (x, y, z) = (0.73, 0.00, 0.68). Its motion is along (x, y, z) = (0.00, 1.00, 0.00), with an e of 0.20 C/m² in size and a stiffness at zero field of 93.4 GPa. The static permittivity along that normal is 22.1.", "In a film that its substrate holds in the plane, the transverse coefficient e₃₁,f, which is the charge on its faces for a stretch in the plane, is up to 0.27 C/m² in size, with the film's normal along c. With that normal, e₃₁,f is −0.27 C/m² for a stretch along (x, y, z) = (0.71, 0.71, 0.00), against +0.27 for one across that. Of the −0.27, +0.02 comes from the electrons with the atoms held, and −0.29 from the atoms' shifts, to which the vibration at 92 cm⁻¹ (52% Ta, 32% Dy and 16% O, by kinetic energy) gives −0.20. The harvesting figure e₃₁,f²/ε is up to 0.37 GPa, with the normal along c, where the film's relative permittivity is 22.1.", "In size, the largest longitudinal d is 0.8 pC/N, along (x, y, z) = (0.58, 0.58, 0.58). The largest voltage coefficient g of a plate with electrodes on its faces, which is d over the free crystal's permittivity, both along its normal, is 4.2 mV m/N, along (x, y, z) = (0.58, 0.58, 0.58). The largest shear coefficient of any cut is 3.4 pC/N in size, with the field along c, and the shear in the plane normal to the field. The crystal isn't polar, so an equal pressure on all sides gives no polarisation."]}, "run_times": {"this_property": ["Our DFT code, r²SCAN DFPT Γ-point phonons, permittivity and Born charges with their ground state (22 atoms, 36 k-points, 144-point k-mesh for the field's response in a reduced basis): 8.7 min on 16 vCPUs (AMD EPYC).", "Our DFT code, r²SCAN single point with Berry-phase polarisation, 7 runs (22 atoms, 4×4×4 k-mesh): 20 to 41 s each on 4 vCPUs (AMD EPYC), summing to 3.4 min.", "Together these used 2.5 vCPU-hours."]}}